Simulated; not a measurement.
{"formula": "CaAgP", "space_group": "P-62m", "property": "relaxed structure and formation energy", "method": {"name": "r²SCAN", "program": "dft", "known_error": "On compounds other than oxides and halides in our tests, it missed measured formation enthalpies by 0.06 eV per atom and volumes by 1.6% on average. Its competing phases and elements may have used any of our builds. Put on one zero, their energies agreed within 0.13 meV per atom in nine of ten, but about one magnetic run in fifty ended in another state."}, "notes": ["A learned potential took the relaxation's first steps, and DFT finished it. No distortion of lower symmetry was looked for, except any that an order of spins or orbitals brings, so the crystal may be unstable against one.", "The hull is built from a list of measured and predicted phases of these elements, in the same method. Most of those were relaxed by a learned potential and then loosely by DFT, which in a few left the potential's cell as it was.", "In our tests the cohesive energies of 22 transition metals missed by 0.4 eV per atom on average, and a compound carries its elements' errors in proportion.", "A label such as P1 counts that element's sites, in the structure's order.", "The formation energy is relative to fcc Ca, fcc Ag and black P (measured enthalpies usually start from red P or else from white P, which lies higher)."], "caution": "Some of these results are doubtful; see the notes after them.", "structure": {"cell": {"a": 7.031, "c": 4.184}, "sites": [["Ca", "3f", 0.4119, 0, 0], ["Ag", "3g", 0.7482, 0, 0.5], ["P", "1a", 0, 0, 0], ["P", "2d", "1/3", "2/3", 0.5]], "relaxed_in": "r²SCAN", "before_relaxation": {"source": "a measured one from the Crystallography Open Database", "space_group": "P-62m", "cell": {"a": 7.045, "c": 4.174}, "sites": [["Ca", "3f", 0.4129, 0, 0], ["Ag", "3g", 0.7494, 0, 0.5], ["P", "1a", 0, 0, 0], ["P", "2d", "1/3", "2/3", 0.5]]}}, "values": {"formation_energy_eV_per_atom": -0.876, "energy_above_hull_meV_per_atom": 0, "cohesive_energy_eV_per_atom": 3.66, "band_gap_eV": 0.0, "states_at_fermi_level_per_eV_per_atom": 0.002, "unenhanced_sommerfeld_coefficient_mJ_per_K2_per_mol_of_atoms": 0.006, "density_g_per_cm3": 4.98, "volume_Å3_per_atom": 19.9, "magnetic_order": "none", "dimensions_of_bonding": 3, "is_polar": false, "nearest_neighbours_Å": {"Ag–P": 2.68, "Ca–P": 2.9}, "neighbours": {"Ca": "5 P (1 at 2.90 and 4 at 2.98 Å) and 6 Ag (2 at 3.16 and 4 at 3.28 Å)", "Ag": "4 P (2 at 2.68 and 2 at 2.74 Å), 2 Ag at 3.07 Å and 6 Ca (2 at 3.16 and 4 at 3.28 Å) [AgP₄ tetrahedron, angles 99 to 115°]", "P1": "6 Ag at 2.74 Å and 3 Ca at 2.90 Å [PAg₆Ca₃ tricapped trigonal prism]", "P2": "3 Ag at 2.68 Å and 6 Ca at 2.98 Å [PAg₃Ca₆ tricapped trigonal prism]"}, "shortest_distances_of_other_pairs_Å": {"Ca–Ca": 3.68}, "lowest_mixture_of_other_formulas": [{"formula": "CaP", "space_group": "P-62m", "share_of_atoms": 0.667, "formation_energy_eV_per_atom": -1.283, "structure_is_from": "the Materials Project"}, {"formula": "Ag", "share_of_atoms": 0.333}], "energy_above_that_mixture_meV_per_atom": -21}, "measured": ["Measured at an unlisted temperature: a = 7.045 Å and c = 4.174 Å (Zeitschrift für Naturforschung B 34, 14, 1979; COD 7209300). The relaxed volume is 0.2% smaller. In the measured cell, the relaxed fractional coordinates put every atom within 0.01 Å of its measured place.", "Measured: volume 19.93 Å³/atom (diffraction)."], "notes_on_the_results": {"notes": ["The states at the Fermi level are averaged over about 0.1 eV. The mesh of k-points doesn't resolve so few, so they and the Sommerfeld coefficient are only rough.", "Through its 5 P, Ca shares edges with 6 Ca and 6 Ag, and corners with 10 Ca (Ca–P–Ca 120 to 138°) and 6 Ag. Through its 4 P, Ag shares edges with 6 Ca and 2 Ag, and corners with 6 Ca and 10 Ag (Ag–P–Ag 100 to 142°).", "Another structure of this formula, one built by analogy with a form of CaAgSb, in space group Pnma, lies 12 meV per atom above the crystal.", "The relaxed crystal is itself among the listed phases, one from the Materials Project, and the Materials Project or the COD lists a sample in its space group.", "No moments survive from a start with parallel spins.", "Any gap is under 0.05 eV, as the valence and conduction bands touch or nearly do. They are at most 0.01 eV apart.", "Its bands, in r²SCAN, touch or overlap only slightly, and that functional can close a real gap."]}, "run_times": {"relaxation_and_ground_state": ["r²SCAN single point, 5 runs (9 atoms): from 6 s (96 k-points, light settings) to 15 s (360 k-points) on 4 vCPUs (AMD EPYC), summing to 57 s.", "r²SCAN relaxation (9 atoms, 112 k-points, 5 steps): 15 s on 4 vCPUs (AMD EPYC).", "r²SCAN single point with band energies, 5 runs (9 atoms, 200 k-points): from 11 s (bands at 13 k-points) to 22 s (bands at 88 k-points) on 4 vCPUs (AMD EPYC), summing to 74 s.", "r²SCAN single point with band energies (9 atoms, 200 k-points, bands at 364 k-points): 16 s on 16 vCPUs (AMD EPYC).", "Together these used 14 vCPU-minutes."]}}